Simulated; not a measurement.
{"formula": "K4Co3F12", "space_group": "C2/m", "property": "refractive index and optical absorption", "method": {"name": "r²SCAN+U by independent particles, moved to HSE06's gap, without excitons, local fields, phonons or spin–orbit coupling", "program": "dft", "known_error": "We have no test on magnets, and in our tests on 54 other crystals with direct gaps over 1.2 eV, it missed the refractive index measured below the gap by 3% on average."}, "notes": ["In a magnet one shift for all transitions is crude, and those within an ion's own shell, which colour many such crystals, are missing.", "The onsets share the error of HSE06's gap. In our tests on 44 magnetic insulators of 3d metals, HSE06 missed the measured gap, mostly an edge of absorption, by 0.7 eV on average, and was usually too wide.", "Coordinates of k are in the reciprocal axes of the conventional cell.", "The remaining notes are on the crystal's structure and ground state.", "In our tests on five chlorides and bromides, the gap in r²SCAN with a U was up to 1.5 eV too narrow. We have tested no fluoride, whose gap may be several eV too narrow.", "r²SCAN+U can choose the wrong magnetic order, or give one to a crystal that really has none.", "With a U, an order of the d orbitals can distort a crystal far more than it really does."], "caution": "The crystal's structure or ground state is in some doubt; see the notes after the results.", "structure": {"cell": {"a": 9.884, "b": 5.689, "c": 9.769, "beta": 109.32}, "sites": [["K", "4i", 0.1391, 0, 0.4122], ["K", "4i", 0.29, 0, 0.8662], ["Co", "2a", 0, 0, 0], ["Co", "4i", 0.4182, 0, 0.2551], ["F", "4i", 0.2086, 0, 0.1278], ["F", "4i", 0.3833, 0, 0.6409], ["F", "8j", 0.0489, 0.2612, 0.8807], ["F", "8j", 0.1224, 0.2516, 0.6447]], "relaxed_in": "r²SCAN+U (U = 2.3 eV on Co)", "starting_structure": "a guess, made by putting other elements into another crystal's structure, and relaxing or resizing it with learned potentials"}, "values": {"refractive_index_at_long_wavelengths": 1.55, "electronic_permittivity": 2.39, "refractive_index_at_589_nm": 1.57, "refractive_index_at_589_nm_by_polarisation": {"at 49° from c": 1.55, "at 30° from a": 1.57, "along b": 1.59}, "birefringence_at_long_wavelengths": 0.032, "birefringence_at_589_nm": 0.033, "abbe_number": null, "onset_of_direct_absorption_at_1_per_μm_eV": 3.86, "onset_above_band_gap_eV": 1.32, "onset_of_direct_absorption_at_10_per_μm_eV": 4.93, "direct_absorption_at_589_nm_per_μm": 0, "efficiency_of_an_ideal_solar_cell_0.5_μm_thick_by_direct_absorption_percent": 0.1}, "ground_state": {"method": "r²SCAN+U", "program": "dft", "energy_above_hull_meV_per_atom": 4, "magnetic_order": "ferrimagnetic", "kind_of_order_is_decided_in_this_method": false}, "notes_on_the_results": {"notes": ["Every transition is moved up by 1.50 eV, which makes the least direct gap 3.83 eV, as in HSE06. The band gap in HSE06 is 2.53 eV, and without a phonon or the flip of a spin nothing is absorbed between the two.", "The transition across r²SCAN+U's least direct gap, at the zone-boundary point k = (1, 0, −0.5), is forbidden or nearly so: its Kane energy 2|p|²/m is under 0.01 eV. No transition at that point up to 3.0 eV higher has a mean Kane energy of 1 eV.", "Some polarisation reaches 1 per μm at 3.84 eV, and at 4.06 eV all of them do, a spread of 0.22 eV. The first polarisation lies at 32° from a and the last along b, 90° apart.", "Up to 11 eV, the mean ε₂, smoothed by 0.1 eV, has peaks of 0.33 at 4.1 eV, 1.7 at 5.4 eV and 1.3 at 8.0 eV.", "The mean index rises by 0.0195 from 656 to 486 nm, for an Abbe number of 29.3, which doesn't count, since with the flip of a spin the crystal could absorb some of that light across its band gap.", "Sunlight (AM1.5G) offers 5.8 mA/cm² above the band gap of 2.53 eV, of which a film 500 nm thick on a mirror, with no reflection at its front, absorbs 0.1 by direct transitions. With only the radiative loss of a perfect absorber with that gap, a film's efficiency would be 0.1%.", "The remaining notes are on the crystal's structure and ground state.", "The crystal's relaxation began in space group R-3m with 19 atoms in the primitive cell, and didn't keep that symmetry.", "The magnetic order is undecided, since the lowest states are too close to rank with confidence."]}, "run_times": {"this_property": ["HSE06 single point with band energies (19 atoms, 30 k-points, bands at 6 k-points, spin-polarised): 87 s on 16 vCPUs (Intel Xeon).", "r²SCAN+U single point with independent-particle optics (19 atoms, 160 k-points, 40-point k-mesh for the optics, 160 bands, k·p interpolation between the k-points, spin-polarised): 75 s on 16 vCPUs (Intel Xeon).", "r²SCAN+U single point with independent-particle optics (19 atoms, 160 k-points, 1 k-point for the optics, 43 empty bands, spin-polarised): 71 s on 16 vCPUs (Intel Xeon).", "Together these used 62 vCPU-minutes."]}}